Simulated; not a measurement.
{"formula": "Zr5Ga3O", "space_group": "P6_3/mcm", "property": "relaxed structure and formation energy", "method": {"name": "r²SCAN", "program": "dft", "known_error": "On alloys and other crystals with few anions or none in our tests, it missed measured formation enthalpies by 0.05 eV per atom and volumes by 1.5% on average. Its competing phases and elements may have used one too. Put on one zero, their energies agreed within 0.13 meV per atom in nine of ten, but about one magnetic run in fifty ended in another state."}, "notes": ["A learned potential took the relaxation's first steps, and DFT finished it. No distortion of lower symmetry was looked for, except any that an order of spins or orbitals brings, so the crystal may be unstable against one.", "The hull is built from a list of measured and predicted phases of these elements, in the same method. Most of those were relaxed by a learned potential and then loosely by DFT, which in a few left the potential's cell as it was.", "In our tests the cohesive energies of 22 transition metals missed by 0.4 eV per atom on average, and a compound carries its elements' errors in proportion.", "The states at the Fermi level are averaged over about 0.1 eV.", "A label such as Zr1 counts that element's sites, in the structure's order.", "The formation energy is relative to ω-Zr (lower in r²SCAN than its usual form), α-Ga and O₂ molecules.", "Our list of phases has no other structure of this formula, so none was compared."], "values": {"formation_energy_eV_per_atom": -1.179, "energy_above_hull_meV_per_atom": 0, "cohesive_energy_eV_per_atom": 5.6, "band_gap_eV": 0.0, "states_at_fermi_level_per_eV_per_atom": 0.54, "unenhanced_sommerfeld_coefficient_mJ_per_K2_per_mol_of_atoms": 1.27, "density_g_per_cm3": 7.08, "volume_Å3_per_atom": 17.77, "magnetic_order": "none", "dimensions_of_bonding": 3, "is_polar": false, "nearest_neighbours_Å": {"Zr–O": 2.36, "Zr–Ga": 2.8}, "neighbours": {"Zr1": "6 Ga at 2.84 Å and 8 Zr (2 at 2.86 and 6 at 3.46 Å)", "Zr2": "2 O at 2.36 Å (74° apart), 5 Ga (2 at 2.80, 1 at 2.94 and 2 at 3.15 Å) and 10 Zr (2 at 3.26, 4 at 3.42 and 4 at 3.46 Å)", "Ga": "9 Zr at 2.80 to 3.15 Å and 2 Ga at 3.28 Å", "O": "6 Zr at 2.36 Å [OZr₆ octahedron]"}, "lowest_mixture_of_other_formulas": [{"formula": "Zr3GaO", "space_group": "Cmcm", "share_of_atoms": 0.556, "formation_energy_eV_per_atom": -1.503, "structure_is_from": "Alexandria"}, {"formula": "ZrGa", "space_group": "I4_1/amd", "share_of_atoms": 0.444, "formation_energy_eV_per_atom": -0.724, "structure_is_from": "the Materials Project"}], "energy_above_that_mixture_meV_per_atom": -21}, "structure": {"cell": {"a": 8.041, "c": 5.711}, "sites": [["Zr", "4d", "1/3", "2/3", 0], ["Zr", "6g", 0.2343, 0, 0.25], ["Ga", "6g", 0.6, 0, 0.25], ["O", "2b", 0, 0, 0]], "relaxed_in": "r²SCAN", "before_relaxation": {"source": "a guess, made by putting other elements into another crystal's structure, and relaxing or resizing it with learned potentials", "space_group": "P6_3/mcm", "cell": {"a": 8.08, "c": 5.672}, "sites": [["Zr", "4d", "1/3", "2/3", 0], ["Zr", "6g", 0.2353, 0, 0.25], ["Ga", "6g", 0.6015, 0, 0.25], ["O", "2b", 0, 0, 0]]}}, "notes_on_the_results": {"notes": ["The relaxed crystal is itself among the listed phases, one built by analogy with a form of Ti₅Ga₃O.", "No lower state came from starting with parallel or opposed spins. The first, coarse run had moments, which died in the relaxation."]}, "run_times": {"relaxation_and_ground_state": ["The learned potential PET-MAD, first guess at the structure, which DFT may not use (18 atoms): 11 s on 4 vCPUs (Intel Xeon).", "r²SCAN single point, 9 runs (18 atoms): from 14 s (150 k-points, light settings) to 46 s (150 k-points, spin-polarised, light settings) on 4 vCPUs (AMD EPYC), summing to 4.2 min.", "r²SCAN single point, 3 runs (spin-polarised, light settings): from 12 s (18 atoms, 150 k-points) to 66 s (36 atoms, 108 k-points) on 16 vCPUs (AMD EPYC), summing to 2.0 min.", "r²SCAN relaxation, 3 runs (18 atoms): from 14 s (324 k-points, 4 steps) to 22 s (175 k-points, spin-polarised, 5 steps) on 16 vCPUs (AMD EPYC), summing to 58 s.", "r²SCAN single point with band energies (18 atoms, 175 k-points, bands at 78 k-points): 16 s on 16 vCPUs (AMD EPYC).", "Together these used 70 vCPU-minutes."]}}